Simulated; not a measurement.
{"formula": "LaMgRh", "space_group": "Pnma", "property": "relaxed structure and formation energy", "method": {"name": "r²SCAN", "program": "dft", "known_error": "On alloys and other crystals with few anions or none in our tests, it missed measured formation enthalpies by 0.05 eV per atom and volumes by 1.5% on average. Its competing phases and elements may have used any of our builds. Put on one zero, their energies agreed within 0.13 meV per atom in nine of ten, but about one magnetic run in fifty ended in another state."}, "notes": ["A learned potential took the relaxation's first steps, and DFT finished it. No distortion of lower symmetry was looked for, except any that an order of spins or orbitals brings, so the crystal may be unstable against one.", "The hull is built from a list of measured and predicted phases of these elements, in the same method. Most of those were relaxed by a learned potential and then loosely by DFT, which in a few left the potential's cell as it was.", "In our tests the cohesive energies of 22 transition metals missed by 0.4 eV per atom on average, and a compound carries its elements' errors in proportion.", "The states at the Fermi level are averaged over about 0.1 eV.", "A crystal with this formula and space group has been made, but this one began from another, predicted structure, and needn't have the same arrangement of atoms.", "The formation energy is relative to double hcp La, hcp Mg and fcc Rh."], "structure": {"cell": {"a": 7.303, "b": 4.171, "c": 8.886}, "sites": [["La", "4c", 0.0322, 0.25, 0.1815], ["Mg", "4c", 0.1329, 0.25, 0.5539], ["Rh", "4c", 0.2532, 0.25, 0.869]], "relaxed_in": "r²SCAN", "before_relaxation": {"source": "a calculated one from the Alexandria database", "space_group": "Pnma", "cell": {"a": 7.323, "b": 4.203, "c": 8.857}, "sites": [["La", "4c", 0.0352, 0.25, 0.181], ["Mg", "4c", 0.1338, 0.25, 0.5557], ["Rh", "4c", 0.251, 0.25, 0.8713]]}}, "values": {"formation_energy_eV_per_atom": -0.621, "energy_above_hull_meV_per_atom": 0, "cohesive_energy_eV_per_atom": 4.31, "band_gap_eV": 0.0, "states_at_fermi_level_per_eV_per_atom": 0.51, "unenhanced_sommerfeld_coefficient_mJ_per_K2_per_mol_of_atoms": 1.21, "density_g_per_cm3": 6.53, "volume_Å3_per_atom": 22.56, "magnetic_order": "none", "dimensions_of_bonding": 3, "is_polar": false, "nearest_neighbours_Å": {"Mg–Rh": 2.78, "La–Rh": 2.98}, "neighbours": {"La": "5 Rh (2 at 2.98, 2 at 3.10 and 1 at 3.21 Å), 6 Mg at 3.37 to 3.59 Å and 4 La (2 at 3.85 and 2 at 3.87 Å)", "Mg": "4 Rh (2 at 2.78, 1 at 2.86 and 1 at 2.93 Å), 2 Mg at 3.01 Å and 6 La at 3.37 to 3.59 Å [distorted cuboctahedron]", "Rh": "4 Mg (2 at 2.78, 1 at 2.86 and 1 at 2.93 Å) and 5 La (2 at 2.98, 2 at 3.10 and 1 at 3.21 Å)"}, "lowest_mixture_of_other_formulas": [{"formula": "LaMg2Rh", "space_group": "P2_1/m", "share_of_atoms": 0.667, "formation_energy_eV_per_atom": -0.478, "structure_is_from": "Alexandria"}, {"formula": "LaRh", "space_group": "P6_3/mmc", "share_of_atoms": 0.333, "formation_energy_eV_per_atom": -0.812, "structure_is_from": "Alexandria"}], "energy_above_that_mixture_meV_per_atom": -32}, "notes_on_the_results": {"notes": ["The relaxed crystal is itself among the listed phases.", "No lower state came from starting with parallel or opposed spins."]}, "run_times": {"relaxation_and_ground_state": ["The learned potential PET-MAD, first guess at the structure, which DFT may not use (12 atoms): 17 s on 4 vCPUs (Intel Xeon).", "r²SCAN single point, 9 runs (12 atoms): from 8 s (112 k-points, light settings) to 46 s (112 k-points, spin-polarised, light settings) on 4 vCPUs, summing to 3.4 min.", "r²SCAN single point, 3 runs (spin-polarised, light settings): from 9 s (12 atoms, 112 k-points) to 23 s (24 atoms, 72 k-points) on 16 vCPUs (AMD EPYC), summing to 51 s.", "r²SCAN relaxation (12 atoms, 144 k-points, 6 steps): 13 s on 16 vCPUs (AMD EPYC).", "r²SCAN single point with band energies (12 atoms, 168 k-points, bands at 177 k-points): 15 s on 16 vCPUs (AMD EPYC).", "Together these used 36 vCPU-minutes."]}}